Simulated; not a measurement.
{"formula": "Ba4SiTeI2", "space_group": "P2/m", "property": "Bader charges", "method": {"name": "r²SCAN+rVV10, with Bader's analysis of the density", "program": "our DFT code", "known_error": "In our tests on over 100 crystals, our DFT code's and VASP's mean charges of an element differed by 0.01 e in the median, and by about 0.3 e at most, in perchlorates, where our DFT code's match a calculation with all the electrons."}, "notes": ["A Bader charge is not an oxidation state: in a salt it's usually smaller, and in an alloy it also counts how the atoms share the space.", "Our own script averages the atoms' charges, and gives any maximum of the density on a bond between two like atoms of a non-metal or metalloid to those atoms.", "Electrons between the atoms, as in an electride, count as an atom's unless the density has a maximum there.", "The values leave out spin–orbit coupling."], "caution": "The crystal's structure or ground state is in some doubt; see the notes after the results.", "values": {"mean_charges_e": {"Ba": 1.31, "Si": -2.14, "Te": -1.42, "I": -0.85}, "mean_basin_volumes_Å3": {"Ba": 31.5, "Si": 53.2, "Te": 55.7, "I": 57.2}}, "structure": {"cell": {"a": 8.626, "b": 4.939, "c": 8.676, "beta": 109.12}, "sites": [["Ba", "2m", 0.2404, 0, 0.7846], ["Ba", "2n", 0.2227, 0.5, 0.2137], ["Si", "1a", 0, 0, 0], ["Te", "1e", 0.5, 0.5, 0], ["I", "1f", 0, 0.5, 0.5], ["I", "1g", 0.5, 0, 0.5]], "relaxed_in": "r²SCAN+rVV10", "starting_structure": "a calculated one from the Alexandria database"}, "ground_state": {"method": "r²SCAN+rVV10", "program": "our DFT code", "energy_above_hull_meV_per_atom": 15, "magnetic_order": "none"}, "notes_on_the_results": {"notes": ["The remaining notes are on the crystal's structure and ground state.", "The ground state's bands, in r²SCAN+rVV10, touch or overlap only slightly, and that functional can close a real gap."]}, "run_times": {"this_property": ["Our DFT code, r²SCAN+rVV10 single point with Bader charges (8 atoms, 250 k-points): 24 s on 16 vCPUs (Intel Xeon)."]}}